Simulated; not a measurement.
{"formula": "SiO2", "space_group": "P3_221", "property": "thermal expansion", "method": {"name": "the quasi-harmonic approximation to first order (Grüneisen's relation), by finite displacements in r²SCAN", "program": "The DFT code for the forces and stresses, with our own scripts for the phonons and their sums", "known_error": "In our test of r²SCAN on 31 insulators without moments, mostly simple and all bonded in three dimensions, the mean coefficient near 300 K was typically 9% from the measured one, and nine in ten were within 20%, while the seven whose axes were compared, all uniaxial, were typically 1 × 10⁻⁶/K off along an axis and 4 at worst, which a crystal that expands more may exceed."}, "notes": ["The phonons are frozen waves at 2 special wavevectors, in supercells of up to 36 atoms, with the crystal pulled and pushed by up to 0.8%.", "The modes and the stiffness are kept as at 0 K, so above 300 K a real crystal's coefficient usually rises further than these do.", "The full quasi-harmonic approximation, which lets the crystal soften as it swells, tends to overshoot in insulators. Here it takes each frequency as a straight line in the strain, which raised its value by 1 to 8% in our test on seven cubic crystals.", "Left out are defects, melting and other changes of phase, and any anharmonicity beyond the modes' shift with strain.", "A mean coefficient is over the directions, and at one temperature unless a range is named. The bulk moduli are Reuss's bound. Those at 0 and 300 K are the static lattice's at those temperatures' volumes, so they have only the softening that comes from swelling. The modes are grouped by frequency, and their Grüneisen parameters are weighted by heat capacity. Those, the thermal pressures and any compliances are at the volume of 0 K with zero-point motion, and the mean coefficient is the thermal pressure over three times the modulus there.", "The remaining notes are on the crystal's structure and ground state.", "The gap in r²SCAN is typically 20 to 30% too narrow, by our tests."], "values": {"mean_linear_expansion_at_300_K_1e-6_per_K": 8.1, "expansion_by_axis_at_300_K_1e-6_per_K": {"a": 9.2, "b": 9.2, "c": 5.8}, "thermal_pressure_by_axis_at_300_K_MPa_per_K": {"a": 0.95, "b": 0.95, "c": 0.84}, "compliances_at_0_K_per_TPa": {"S11 + S12": 10.8, "S13": -1.27, "S33": 9.83}, "mean_linear_expansion_by_temperature_1e-6_per_K": {"100 K": 4.0, "200 K": 6.5, "300 K": 8.1, "400 K": 9.1, "500 K": 9.7, "700 K": 10.3, "1000 K": 10.7, "1300 K": 10.9}, "mean_linear_expansion_from_300_to_1000_K_1e-6_per_K": 10.0, "fully_quasi_harmonic_expansion_at_300_K_1e-6_per_K": 8.2, "mean_gruneisen_parameter_at_300_K": 0.48, "mean_frequency_by_third_of_the_modes_cm-1": {"lowest": 192, "middle": 482, "highest": 1020}, "gruneisen_parameter_by_third_of_the_modes": {"lowest": 0.6, "middle": 0.3, "highest": 0.3}, "part_of_mean_expansion_by_third_of_the_modes_1e-6_per_K": {"lowest": 5.5, "middle": 2.0, "highest": 0.6}, "thermal_pressure_at_300_K_MPa_per_K": 0.92, "zero_point_swelling_percent_of_volume": 0.97, "volume_at_300_K_Å3_per_atom": 12.81, "density_at_300_K_g_per_cm3": 2.6, "static_bulk_modulus_GPa": 38, "bulk_modulus_at_0_K_GPa": 38, "bulk_modulus_at_300_K_GPa": 38, "heat_capacity_at_constant_pressure_at_300_K_J_per_K_mol_atoms": 14.8, "specific_heat_at_300_K_J_per_g_K": 0.739}, "measured": ["The measured bulk modulus is 37.1 GPa, on a single crystal (quoted by Glinnemann et al., Zeitschrift für Kristallographie, 1992).", "The measured heat capacity is 14.74 J/(K·mol of atoms), at 296 K (quoted by Chen et al., arXiv:2406.03131, 2024).", "The measured linear thermal expansion is 7.43 × 10⁻⁶/K, along c, at 293 K, from an analysis of published data (quoted by Sutter and Yavaş, arXiv:1612.07049, 2016).", "The measured linear thermal expansion is 13.55 × 10⁻⁶/K, in the basal plane, at 293 K, from an analysis of published data (quoted by Sutter and Yavaş, arXiv:1612.07049, 2016).", "Measured: Grüneisen parameter 0.68 (quartz).", "Measured: Grüneisen parameter 0.667 (α-quartz, 293 K, from measured expansion, bulk modulus and heat capacity).", "Measured: Grüneisen parameter 0.667 (quartz, thermal Grüneisen parameter).", "Measured: bulk modulus 37.8 GPa (α-quartz, 298 K, adiabatic).", "Measured: bulk modulus 38 GPa (trigonal, polycrystal, 293 K).", "Measured: bulk modulus 37 GPa (quartz, adiabatic).", "Measured: density 2.65 g/cm³ (β-quartz (low-temperature form, trigonal), 293 K).", "Measured: density 2.65 g/cm³ (β-quartz (low-temperature, trigonal), 298 K).", "Measured: density 2.6 g/cm³ (quartz, 293 K).", "Measured: heat capacity 44.4 J/(mol K), or 14.8 J/(K·mol of atoms) (quartz, 300 K, constant stress).", "Measured: heat capacity 45.3 J/(mol K) (quartz, single crystal, 293 K).", "Measured: linear thermal expansion coefficient 13.2 10⁻⁶/K (quartz, polycrystal, 293 to 573 K).", "Measured: linear thermal expansion coefficient 13.65 10⁻⁶/K (in the basal plane, 298.15 K, fit to critically evaluated published measurements).", "Measured: linear thermal expansion coefficient 14 10⁻⁶/K (low quartz, along c, 273 to 833 K).", "Measured: linear thermal expansion coefficient 13 10⁻⁶/K (quartz, 293 K).", "Measured: linear thermal expansion coefficient 13.37 10⁻⁶/K (α-quartz, single crystal, in the basal plane).", "Measured: linear thermal expansion coefficient 7.8 10⁻⁶/K (quartz, along c, 298 K).", "Measured: linear thermal expansion coefficient 12.6 10⁻⁶/K (quartz, 293 K, average value).", "Measured: linear thermal expansion coefficient 14 10⁻⁶/K (quartz, in the basal plane, typical value).", "Measured: volume 13.03 Å³/atom (diffraction).", "Measured: volume 12.56 Å³/atom (diffraction).", "Measured: volume 12.55 Å³/atom (diffraction)."], "structure": {"cell": {"a": 4.922, "c": 5.417}, "sites": [["Si", "3a", 0.4692, 0, "2/3"], ["O", "6c", 0.1446, 0.7313, 0.5485]], "relaxed_in": "r²SCAN", "starting_structure": "a measured one from the Crystallography Open Database"}, "ground_state": {"method": "r²SCAN", "program": "dft", "energy_above_hull_meV_per_atom": 0, "magnetic_order": "none"}, "notes_on_the_results": {"notes": ["As a check, a set that samples the zone more coarsely (2 special wavevectors, in supercells of up to 18 atoms) gives a mean coefficient of 7.6 × 10⁻⁶/K and a mean Grüneisen parameter of 0.45. Along an axis the two sets' coefficients differ by up to 1.9 × 10⁻⁶/K. Both sets were chosen by the learned potentials PET-OMAD and PET-MAD, which give 3.5 and 3.0 × 10⁻⁶/K for the mean coefficient, on structures that the potentials relaxed and DFT didn't.", "In the coarser set of wavevectors, the Grüneisen parameters of the groups of modes differ by up to 0.06, and their mean frequencies by up to 3%.", "Modes with a negative Grüneisen parameter cancel 6% of what the rest adds to the mean coefficient. In the coarser set that share is 9%.", "In DFT the crystal passes our test of stability at the wavevectors that give these numbers, near the volume that zero-point motion gives it. It is stable throughout the zone in the learned potentials PET-OMAD, PET-MAD and PET-OMat, on structures that the potentials relaxed and DFT didn't.", "A separate calculation of its harmonic spectrum, by frozen waves, found no imaginary mode at its own wavevectors."]}, "run_times": {"this_property": ["The learned potential PET-OMAD, relaxation, and quasi-harmonic phonons in supercells (9-atom unit cell): 2.1 min on 4 vCPUs (AMD EPYC).", "The learned potential PET-MAD, relaxation, and quasi-harmonic phonons in supercells (9-atom unit cell): 3.5 min on 4 vCPUs (AMD EPYC).", "The learned potential PET-OMat, relaxation, and quasi-harmonic phonons in supercells (9-atom unit cell): 81 s on 4 vCPUs (Intel Xeon).", "r²SCAN single point, 130 runs: from 3 s (9 atoms, 243 k-points) to 43 s (18 atoms, 48 k-points) on 4 vCPUs, summing to 53 min.", "r²SCAN single point, 76 runs (36 atoms): from 8 s (24 k-points) to 22 s (25 k-points) on 16 vCPUs (AMD EPYC), summing to 15 min.", "Together these used 7.9 vCPU-hours."]}}